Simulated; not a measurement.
{"formula": "SrMg2As2", "space_group": "P-3m1", "property": "point defect", "of": {"defect": "O on As's site"}, "method": {"name": "r²SCAN+rVV10 supercell at one k-point, searched from several starting structures in PBEsol, corrected for its size, and set against HSE06's band edges", "program": "VASP 6.6.1, with our DFT code for the band edges and the permittivity, and pydefect 0.10.1 for the correction"}, "notes": ["Charges from +1 to −1 were calculated, in a supercell of 50 atoms whose images lie 10.6 Å apart. There, at one mean-value k-point, away from Γ, VASP relaxed ten defect structures with PBEsol, and then, with r²SCAN+rVV10, the best at each charge that the defect held. A relaxation stops, often at its first step in the second functional, once it is predicted to gain under 4 meV more in the first or 8 meV in the second, and that gain is counted. One that runs out of steps may have up to 50 meV left. The size correction (after Kumagai and Oba) uses a static permittivity of 12.4 to 14.2 by axis.", "O₂ is taken as no richer than at 1000 K and 1 bar, and all else is at 0 K.", "The remaining notes are on the crystal's structure and ground state.", "The gap in r²SCAN+rVV10 is typically 20 to 30% too narrow, by our tests."], "caution": "Some of these results are doubtful; see the notes after them.", "structure": {"cell": {"a": 4.401, "c": 7.385}, "sites": [["Sr", "1a", 0, 0, 0], ["Mg", "2d", "1/3", "2/3", 0.3715], ["As", "2d", "1/3", "2/3", 0.738]], "relaxed_in": "r²SCAN+rVV10", "starting_structure": "a calculated one from the Materials Project"}, "values": {"host_band_gap_eV": 1.95, "stable_charges": [1, 0], "transition_levels": [{"charges": "+1/0", "above_valence_band_eV": 1.49, "below_conduction_band_eV": 0.46}], "formation_energy_with_fermi_level_at_valence_band_top_eV": {"+1": 0.89, "0": 2.38, "-1": 4.54}, "formation_energy_with_fermi_level_in_mid_gap_eV": 1.87, "growth_for_these_energies": {"favours_the_defect": "most", "chemical_potentials_from_elements_at_0_K_eV": {"O": -6.05, "As": -2.6}, "in_equilibrium_with": ["elemental Mg", "solid Sr₂MgAs₂ from OQMD", "solid MgO from the Materials Project"]}, "unpaired_electrons": {"+1": 0, "0": 1}, "capture_of_a_carrier": {"charge_before": 0, "captures": "hole", "zero_phonon_line_eV": 1.49, "relaxation_energy_eV": 0.4, "mean_phonon_energy_meV": 36, "huang_rhys_factor": 11.2, "classical_barrier_to_nonradiative_capture_eV": 0.74, "emission_peak_if_radiative_eV": 1.09, "emission_width_at_300_K_eV": 0.36}}, "ground_state": {"method": "r²SCAN+rVV10", "program": "our DFT code", "energy_above_hull_meV_per_atom": 0, "magnetic_order": "none"}, "notes_on_the_results": {"notes": ["Aligned by the mean electrostatic potential, HSE06's valence-band top lies 0.21 eV below r²SCAN+rVV10's, and its conduction-band bottom 0.06 eV above r²SCAN+rVV10's, whose gap is 1.68 eV with the supercell's settings. Unless it is said below, a deep level stays put while those edges move, so its depth changes by that edge's shift.", "No negative state was found to be stable in the gap (though the crossing (0/−1) lies only 0.21 eV inside the conduction band).", "At a charge of +1, it has 4 Mg at 2.06 to 2.15 Å, where As had 4 Mg at 2.67 to 2.71 Å and 3 Sr at 3.19 Å (of which 3 Sr are now 3.94 Å away), and lies 0.8 Å off the site. At a charge of 0, with one unpaired electron and 54% of the atoms' spin on one O and three Sr, it has 4 Mg at 1.99 to 2.08 Å, where As had 4 Mg at 2.67 to 2.71 Å and 3 Sr at 3.19 Å (of which 3 Sr are now 4.00 Å away), and lies 1.0 Å off the site.", "At a charge of 0 the defect can capture a hole from the valence-band top, which frees 1.49 eV. The atoms then move, by 2.0 amu^½ Å in mass-weighted distance, and give 0.40 eV to phonons, so the emission peaks at 1.09 eV. Of that relaxation, 0.11 eV is the correction for the cell's size, mostly for the ions' polarisation beyond it. The motion and its forces are only those within the cell. By the forces that set off that motion, the phonons' mean energy is 36 meV, and so the Huang–Rhys factor is 11. That makes the band 0.28 eV wide at half its height in the cold, and 0.36 eV at 300 K. The two states' parabolas cross 0.74 eV up, which is the classical barrier to capture without light. Any error in HSE06's gap passes into these energies. Stiff modes rule the phonons' mean energy, so the Huang–Rhys factor is a lower bound. In our tests in GaN, this method's emission peaks were 0.15 to 0.9 eV too low.", "At a charge of −1, where it isn't stable, the last carriers may be the band's own, which only so small a cell holds near the defect. Only the nearest neighbours are listed, so longer bonds may be left out."], "on_the_method": {"known_error": "Twenty donors' levels were 0.15 eV from measured ones on average, but the seven deeper than 0.1 eV were 0.4 off and the worst 1.4; formation energies were 0.5 eV off for Schottky and Frenkel pairs, nearly all in halides, and a like calculation of neutral oxygen vacancies was 0.8 eV off."}}, "run_times": {"this_property": ["Our DFT code, r²SCAN single point, 2 runs (5 atoms): 6 s (75 k-points) and 7 s (375 k-points) on 4 vCPUs (AMD EPYC).", "Our DFT code, r²SCAN single point with band energies, 2 runs (5 atoms, 75 k-points): 7 s (bands at 25 k-points) and 9 s (bands at 69 k-points) on 4 vCPUs (AMD EPYC).", "Our DFT code, HSE06 single point with band energies (5 atoms, 75 k-points, bands at 4 k-points): 20 s on 16 vCPUs (AMD EPYC).", "Our DFT code, r²SCAN single point with band energies (5 atoms, 196 k-points, bands at 4 k-points): 6 s on 4 vCPUs (AMD EPYC).", "Our DFT code, r²SCAN DFPT Γ-point phonons, permittivity and Born charges with their ground state (5 atoms, 144 k-points, 320-point k-mesh for the density and further k-points of its own for the field's response): 20 s on 16 vCPUs (AMD EPYC).", "pydefect, finite-size charge corrections, 12 runs: 2 to 3 s each on 4 vCPUs (AMD EPYC), summing to 28 s.", "Its runs, timed or not, include those on the perfect crystal, and any on an element, but not those behind its hull of competing phases."]}}